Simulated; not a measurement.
{"formula": "Cs2MnF6", "space_group": "Fm-3m", "property": "band gap and magnetic moments under pressure", "method": {"name": "r²SCAN+U (U = 1.7 eV on Mn), from cells of slightly less and more volume with the shape and atoms relaxed, at 0 K", "program": "dft", "known_error": "In our tests of r²SCAN on nine mostly stiff crystals without moments, the gap's dE/d ln V was on average 1.0 eV from the measured one and its dE/dP 7 meV per GPa, though a soft crystal's error per GPa can be many times that, and those tests say nothing of a magnet's slopes."}, "notes": ["The remaining notes are on the crystal's structure and ground state.", "In our tests on five chlorides and bromides, the gap in r²SCAN with a U was up to 1.5 eV too narrow. We have tested no fluoride, whose gap may be several eV too narrow.", "r²SCAN+U can choose the wrong magnetic order, or give one to a crystal that really has none."], "caution": "Some of these results are doubtful; see the notes after them.", "values": {"gap_slope_with_pressure_meV_per_GPa": -53.0, "gap_slope_with_log_volume_eV": 1.0, "least_direct_gap_slope_with_log_volume_eV": 0.21, "log_moment_slope_with_log_volume": 0.02, "hydrostatic_bulk_modulus_GPa": 18.8}, "structure": {"cell": {"a": 8.945}, "sites": [["Cs", "8c", 0.25, 0.25, 0.25], ["Mn", "4a", 0, 0, 0], ["F", "24e", 0.203, 0, 0]], "relaxed_in": "r²SCAN+U (U = 1.7 eV on Mn)", "starting_structure": "a calculated one from the Materials Project"}, "ground_state": {"method": "r²SCAN+U", "program": "dft", "energy_above_hull_meV_per_atom": 0, "band_gap_eV": 3.99, "magnetic_order": "ferromagnetic", "kind_of_order_is_decided_in_this_method": false}, "notes_on_the_results": {"notes": ["With 2% less and more volume (steps of 0.02 in ln V), and the shape and atoms relaxed, in the same magnetic order, the pressure changes by +0.40 and −0.35 GPa, which is a bulk modulus of 18.8 GPa.", "The r²SCAN+U gap changes by −20 meV when squeezed and by +19 meV when stretched, so dE/d ln V is 1.00 eV and dE/dP is −53.0 meV per GPa.", "The least direct gap changes by −4 meV when squeezed and by +4 meV when stretched, so its dE/d ln V is 0.21 eV and its dE/dP is −11.2 meV per GPa.", "The integral of the spin density's size, which is 0.37 μB per atom, changes by −0.05% when squeezed and by +0.04% when stretched, so d ln m/d ln V is 0.02. The net moment doesn't change.", "A slope of under 1 eV in the volume is within the method's error, so even its sign is unsure.", "The remaining notes are on the crystal's structure and ground state.", "The magnetic order is undecided, since the lowest states are too close to rank with confidence.", "The gap depends on the order: in r²SCAN+U and on the same k-points, another state, with opposed spins and no net moment, has a gap that is 0.12 eV wider."]}, "run_times": {"this_property": ["r²SCAN+U relaxation in a fixed cell, 3 runs (9 atoms, 6×6×6 k-mesh, spin-polarised): from 7 s (3 steps) to 8 s (2 steps) on 16 vCPUs (AMD EPYC), summing to 22 s.", "r²SCAN+U single point with band energies, 3 runs (9 atoms, 6×6×6 k-mesh, bands at 22 k-points, spin-polarised): 12 to 14 s each on 4 vCPUs (AMD EPYC), summing to 40 s.", "Together these used 8.5 vCPU-minutes."]}}